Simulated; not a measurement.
{"formula": "TiNbCAs", "space_group": "P-6m2", "property": "plasma frequency and Fermi velocity", "method": {"name": "r²SCAN", "program": "The DFT code and BoltzTraP2 26.3.1", "known_error": "In our tests on 28 metals, its plasma frequencies missed the measured ones by 13% in the median and were mostly too high, most of all in the magnets Fe and FeSn, at 1.7 and 2.6 times the measured."}, "notes": ["BoltzTraP2 interpolated the bands from 176 irreducible k-points. The sums over the Fermi surface are at 300 K, without spin–orbit coupling. The plasma frequency is Drude's, unscreened. All electrons are taken to have one mean free path λ, which isn't calculated. Correlations that make electrons heavier are left out."], "structure": {"cell": {"a": 3.274, "c": 11.861}, "sites": [["Ti", "2g", 0, 0, 0.3493], ["Nb", "2h", "1/3", "2/3", 0.1565], ["C", "2i", "2/3", "1/3", 0.2575], ["As", "1a", 0, 0, 0], ["As", "1d", "1/3", "2/3", 0.5]], "relaxed_in": "r²SCAN", "starting_structure": "a calculated one from the Open Quantum Materials Database"}, "values": {"plasma_frequency_eV": 2.25, "rms_fermi_velocity_1e5_m_per_s": 3.37, "resistivity_times_mean_free_path_1e-16_ohm_m2": 37.9, "lowest_plasma_frequency_eV": 2.11, "highest_plasma_frequency_eV": 2.32, "resistivity_times_mean_free_path_along_best_axis_1e-16_ohm_m2": 35.5, "resistivity_times_mean_free_path_along_worst_axis_1e-16_ohm_m2": 43.8}, "ground_state": {"method": "r²SCAN", "program": "dft", "energy_above_hull_meV_per_atom": 3, "magnetic_order": "none"}, "notes_on_the_results": {"notes": ["The plasma frequency is 2.32 eV in the ab plane and 2.11 along c, with a root mean square of 2.25. On their own k-mesh, these sums have 0.24 states per eV and atom at the Fermi level.", "The resistivity times λ is 35.5 × 10⁻¹⁶ Ω m² in the ab plane and 43.8 along c, with a harmonic mean of 37.9."]}, "run_times": {"this_property": ["r²SCAN single point with band energies, 2 runs (8 atoms, 576 k-points): 15 s (bands at 72 k-points) and 29 s (bands at 176 k-points) on 4 vCPUs (AMD EPYC).", "r²SCAN single point with band energies (8 atoms, 576 k-points, bands at 320 k-points): 18 s on 16 vCPUs (AMD EPYC).", "BoltzTraP2, band interpolation and Boltzmann transport, 2 runs (8 atoms, 9 bands): 5 s (72 irreducible k-points) and 5 s (176 irreducible k-points) on 4 vCPUs (AMD EPYC).", "Together these used 8.4 vCPU-minutes."]}}